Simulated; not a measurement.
{"formula": "La8Sn3Bi3", "space_group": "C2", "property": "Mössbauer parameters", "of": {"nucleus": "119Sn"}, "method": {"name": "r²SCAN+rVV10", "program": "dft", "known_error": "In our tests its isomer shifts missed 27 measured ones by 0.12 mm/s on average, and its splittings were typically a quarter off, and too large for tin(II)."}, "notes": ["The parameters are for atoms at rest. Velocities are for the γ ray of 23.87 keV. The splitting has the sign of eQVzz, for the excited level's tabulated quadrupole moment Q of −132 mb (Stone, IAEA, INDC(NDS)-0833, 2021). A site's number counts its element's sites in the structure's order.", "The hyperfine field rests on the calculated magnetic order, leaves out its orbital and dipolar parts, and isn't given as a value. At Sb in Pd₂MnSb it was 15% too large (Phys. Rev. C 13, OSTI 7362589).", "The isomer shift is against CaSnO₃ or SnO₂, from the density at the nucleus by a straight line that is fitted to the measured shifts of 27 sites. How well it ranks similar crystals hasn't been tested.", "Spin–orbit coupling is left out, which can move the gradients at and beside Sn and Bi. In our tests it moved some heavy elements' by next to nothing, and Bi's in Bi₂Se₃ by over half.", "The gradients are those of the magnetic state, whose order, uneven filling of the orbitals or slight distortion can give a site a gradient or an asymmetry that the structure's symmetry forbids."], "caution": "The crystal's structure or ground state is in some doubt; see the notes after the results.", "values": {"sites": {"Sn1": {"isomer_shift_mm_per_s": 1.9, "quadrupole_splitting_mm_per_s": -0.42, "Vzz_1e21_V_per_m2": 4.71, "asymmetry": 0.69, "Vzz_axis": "along b", "contact_hyperfine_field_T": null}, "Sn2": {"isomer_shift_mm_per_s": 1.9, "quadrupole_splitting_mm_per_s": -0.38, "Vzz_1e21_V_per_m2": 4.5, "asymmetry": 0.3, "Vzz_axis": "at 83° to its shortest bond (to La)", "contact_hyperfine_field_T": null}}, "mean_isomer_shift_mm_per_s": 1.9}, "structure": {"cell": {"a": 13.877, "b": 9.807, "c": 9.807, "beta": 134.87}, "sites": [["La", "4c", 0.0733, 0, 0.7581], ["La", "4c", 0.0732, 0.6401, 0.8942], ["La", "4c", 0.1738, 0.247, 0.2414], ["La", "4c", 0.1796, 0.3884, 0.6124], ["Sn", "2a", 0, 0.9412, 0], ["Sn", "4c", 0.124, 0.32, 0.8741], ["Bi", "2b", 0, 0.6961, 0.5], ["Bi", "4c", 0.2495, 0.0675, 0.623]], "relaxed_in": "r²SCAN+rVV10", "starting_structure": "a guess, made by putting other elements into another crystal's structure, and relaxing or resizing it with learned potentials"}, "ground_state": {"method": "r²SCAN+rVV10", "program": "dft", "energy_above_hull_meV_per_atom": 5, "magnetic_order": "ferromagnetic", "kind_of_order_is_decided_in_this_method": false}, "notes_on_the_results": {"notes": ["At Sn1 the calculation gives a contact hyperfine field of −5.2 T, counted as positive along the crystal's net spin moment.", "At Sn2 the calculation gives a contact hyperfine field of −5.1 T, counted as positive along the crystal's net spin moment.", "By Löwdin's projections, Sn1's valence shell holds 1.39 s and 3.17 p electrons, of which the p orbital along the axis of Vzz holds 1.05 electrons, and the two across it 1.06 each on average; Sn2's valence shell holds 1.38 s and 3.18 p electrons, of which the p orbital along the axis of Vzz holds 1.06 electrons, and the two across it 1.06 each on average. These counts move charge from anions to cations, so they compare only between sites with like neighbours, and to about 0.03 electron. In our tests an imbalance of under 0.2 electron followed the gradient poorly. In a few test crystals an s electron was worth about +3.6 mm/s of shift, and a p electron −0.4.", "The remaining notes are on the crystal's structure and ground state.", "The magnetic order is undecided, since the lowest states are too close to rank with confidence. DFT often gives a metal weak moments that the real one lacks, so this one's may not be real."]}, "run_times": {"this_property": ["r²SCAN+rVV10 single point with electric field gradients, 2 runs (14 atoms, spin-polarised): 2.4 min (192 k-points) and 4.7 min (448 k-points) on 16 vCPUs (AMD EPYC).", "r²SCAN+rVV10 single point (14 atoms, 192 k-points, spin-polarised): 3.0 min on 16 vCPUs (AMD EPYC).", "Together these used 2.7 vCPU-hours."]}}